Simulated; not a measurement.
{"formula": "Ni14GaAs", "space_group": "P4/mmm", "property": "relaxed structure and formation energy", "method": {"name": "r²SCAN", "program": "dft", "known_error": "On magnetic metals in our tests, it missed measured formation enthalpies by 0.08 eV per atom and volumes by 2% on average. Its competing phases and elements may have used any of our builds. Put on one zero, their energies agreed within 0.13 meV per atom in nine of ten, but about one magnetic run in fifty ended in another state."}, "notes": ["A learned potential took the relaxation's first steps, and DFT finished it. No distortion of lower symmetry was looked for, except any that an order of spins or orbitals brings, so the crystal may be unstable against one.", "The hull is built from a list of measured and predicted phases of these elements, in the same method. Most of those were relaxed by a learned potential and then loosely by DFT, which in a few left the potential's cell as it was.", "In our tests the cohesive energies of 22 transition metals missed by 0.4 eV per atom on average, and a compound carries its elements' errors in proportion.", "The states at the Fermi level are averaged over about 0.1 eV.", "A label such as Ni1 counts that element's sites, in the structure's order.", "Our list of phases has no other structure of this formula, so none was compared.", "r²SCAN can give a metal moments that are too large, or that the real one lacks, and can choose the wrong order."], "caution": "Some of these results are doubtful; see the notes after them.", "structure": {"cell": {"a": 4.978, "c": 7.002}, "sites": [["Ni", "1a", 0, 0, 0], ["Ni", "1c", 0.5, 0.5, 0], ["Ni", "2e", 0, 0.5, 0.5], ["Ni", "2f", 0, 0.5, 0], ["Ni", "8r", 0.2501, 0.2501, 0.2445], ["Ga", "1b", 0, 0, 0.5], ["As", "1d", 0.5, 0.5, 0.5]], "relaxed_in": "r²SCAN", "before_relaxation": {"source": "a calculated one from the Alexandria database", "space_group": "P4/mmm", "cell": {"a": 5.043, "c": 7.049}, "sites": [["Ni", "1a", 0, 0, 0], ["Ni", "1c", 0.5, 0.5, 0], ["Ni", "2e", 0, 0.5, 0.5], ["Ni", "2f", 0, 0.5, 0], ["Ni", "8r", 0.2504, 0.2504, 0.2457], ["Ga", "1b", 0, 0, 0.5], ["As", "1d", 0.5, 0.5, 0.5]]}}, "values": {"formation_energy_eV_per_atom": -0.079, "energy_above_hull_meV_per_atom": 45, "cohesive_energy_eV_per_atom": 4.51, "band_gap_eV": 0.0, "states_at_fermi_level_per_eV_per_atom": 1.18, "unenhanced_sommerfeld_coefficient_mJ_per_K2_per_mol_of_atoms": 2.79, "density_g_per_cm3": 9.25, "volume_Å3_per_atom": 10.85, "magnetic_order": "ferromagnetic", "kind_of_order_is_decided_in_this_method": false, "net_moment_μB_per_formula_unit": 8.04, "dimensions_of_bonding": 3, "is_polar": false, "nearest_neighbours_Å": {"Ni–Ni": 2.45, "Ni–As": 2.49, "Ni–Ga": 2.49}, "neighbours": {"Ni1, Ni2 and Ni4": "12 Ni at 2.45 to 2.49 Å [cuboctahedron]", "Ni3": "2 Ga at 2.49 Å, 2 As at 2.49 Å and 8 Ni at 2.51 Å", "Ni5": "10 Ni at 2.45 to 2.51 Å, 1 As at 2.51 Å and 1 Ga at 2.51 Å", "Ga": "12 Ni (4 at 2.49 and 8 at 2.51 Å) [cuboctahedron]", "As": "12 Ni (4 at 2.49 and 8 at 2.51 Å) [AsNi₁₂ cuboctahedron]"}, "lowest_mixture_of_other_formulas": [{"formula": "Ni", "share_of_atoms": 0.562}, {"formula": "Ni5GaAs", "space_group": "P4/mmm", "share_of_atoms": 0.438, "formation_energy_eV_per_atom": -0.284, "structure_is_by_analogy": true}], "energy_above_that_mixture_meV_per_atom": 45}, "notes_on_the_results": {"notes": ["The formation energy is relative to ferromagnetic fcc Ni, α-Ga and black As (not its usual form).", "The relaxed crystal is itself among the listed phases, one from Alexandria.", "The magnetic order is undecided, since the lowest states are too close to rank with confidence."]}, "run_times": {"relaxation_and_ground_state": ["The learned potential PET-OMat, first guess at the structure, which DFT may not use (16 atoms): 9 s on 4 vCPUs (AMD EPYC).", "r²SCAN single point, 7 runs: from 18 s (16 atoms, 64 k-points, spin-polarised) to 3.9 min (32 atoms, 600 k-points, spin-polarised) on 4 vCPUs, summing to 10 min.", "r²SCAN single point, 3 runs (spin-polarised): from 39 s (32 atoms, 128 k-points, light settings) to 2.1 min (32 atoms, 600 k-points) on 16 vCPUs, summing to 3.4 min.", "r²SCAN relaxation, 2 runs (spin-polarised, 5 steps): 4 s (16 atoms, 216 k-points) and 5 s (32 atoms, 128 k-points) on one H100 GPU.", "r²SCAN relaxation (16 atoms, 216 k-points, spin-polarised, 2 steps): 29 s on 4 vCPUs (AMD EPYC).", "r²SCAN relaxation (32 atoms, 128 k-points, spin-polarised, 4 steps): 88 s on 16 vCPUs (AMD EPYC).", "r²SCAN single point, 8 runs (spin-polarised, light settings): from 75 s to 4.8 min (both of those: 16 atoms, 256 k-points) on 4 vCPUs, summing to 22 min.", "r²SCAN single point, 2 runs (16 atoms, 256 k-points, spin-polarised, light settings): 29 to 36 s each on one H100 GPU.", "r²SCAN single point, 33 runs (spin-polarised, light settings): from 27 s (32 atoms, 128 k-points) to 17 min (16 atoms, 256 k-points) on 16 vCPUs, summing to 2.1 h.", "r²SCAN single point, 11 runs (16 atoms, 256 k-points, spin-polarised, light settings): 75 s to 4.5 min each on 32 vCPUs (AMD EPYC), summing to 34 min.", "r²SCAN single point, with its SCF unconverged, 5 runs (spin-polarised, light settings): from 4.5 min to 11 min (both of those: 16 atoms, 256 k-points) on 4 vCPUs, summing to 37 min.", "r²SCAN single point, with its SCF unconverged, 9 runs (16 atoms, 256 k-points, spin-polarised, light settings): 1.8 to 9.2 min each on 16 vCPUs, summing to 43 min.", "r²SCAN single point with band energies (16 atoms, 1,200 k-points, bands at 144 k-points, spin-polarised): 52 s on 16 vCPUs (AMD EPYC).", "Together these used 69 vCPU-hours and 74 s of an H100."]}}